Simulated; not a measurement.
{"formula": "TlCd3Cl7", "space_group": "C2/m", "property": "effective masses", "method": {"name": "r²SCAN+rVV10 without spin–orbit coupling or phonons, as the bare bands' conductivity masses, averaged over each edge's carriers at 300 K", "program": "The DFT code and BoltzTraP2 26.3.1", "known_error": "In our tests against HSE06 with spin–orbit coupling, r²SCAN's mean masses were 8% off for the electrons of 12 semiconductors and 13% off for the holes of nine, which were mostly too light."}, "notes": ["A carrier's mass is the harmonic mean over directions.", "The distance to the next band is the least at one k-point, among the states within 0.1 eV of the edge.", "Coordinates of k are in the reciprocal axes of the conventional cell.", "The remaining notes are on the crystal's structure and ground state.", "Without spin–orbit coupling, the gap in r²SCAN+rVV10 of a halide of Tl or Pb is typically about 10% too narrow."], "caution": "The crystal's structure or ground state is in some doubt; see the notes after the results.", "values": {"electron_mass_mₑ": 0.65, "electron_masses_by_direction_mₑ": {"along b": 0.45, "at 4° from the normal to the ab plane": 0.68, "at 4° from a": 1.0}, "electron_density_of_states_mass_mₑ": 0.66, "effective_density_of_conduction_states_at_300_K_per_cm3": 1.4e+19, "conduction_bottom_at": "Γ", "distance_to_the_next_conduction_band_eV": 1.84, "hole_mass_mₑ": 1.0, "hole_masses_by_direction_mₑ": {"at 5° from the normal to the ab plane": 0.44, "at 5° from a": 2.2, "along b": 4.4}, "hole_density_of_states_mass_mₑ": 1.5, "effective_density_of_valence_states_at_300_K_per_cm3": 4.5e+19, "valence_top_at": "zone-boundary point k = (0, 0, 0.5)", "distance_to_the_next_valence_band_eV": 0.22}, "structure": {"cell": {"a": 8.885, "b": 9.518, "c": 6.507, "beta": 102.31}, "sites": [["Tl", "2a", 0, 0, 0], ["Cd", "2b", 0, 0.5, 0], ["Cd", "4h", 0, 0.279, 0.5], ["Cl", "2c", 0, 0, 0.5], ["Cl", "4i", 0.3456, 0, 0.2926], ["Cl", "8j", 0.1623, 0.2987, 0.2232]], "relaxed_in": "r²SCAN+rVV10", "starting_structure": "a calculated one from the Alexandria database"}, "ground_state": {"method": "r²SCAN+rVV10", "program": "dft", "energy_above_hull_meV_per_atom": 60, "magnetic_order": "none"}, "notes_on_the_results": {"notes": ["The remaining notes are on the crystal's structure and ground state.", "The crystal's relaxation moved far from the starting structure.", "The crystal's strongest bonds, judged by their lengths, formed layers before its relaxation, and now form a three-dimensional network."]}, "run_times": {"this_property": ["r²SCAN+rVV10 single point with band energies, 5 runs (11 atoms, 40 k-points): from 8 s (bands at 72 k-points) to 24 s (bands at 295 k-points) on 16 vCPUs (Intel Xeon), summing to 87 s.", "BoltzTraP2, band interpolation and Boltzmann transport (11 atoms, 4 bands, 584 irreducible k-points): 7 s on 4 vCPUs (AMD EPYC).", "Together these used 24 vCPU-minutes."]}}